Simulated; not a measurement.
{"fragment": "SiH2Cl2", "formula": "SiH2Cl2", "covered_by": "CH2CHCH2*, 4 in the cell, or 3.4 a nm²", "face": "CoSi(100)", "about": "Part of a network of reactions for the thermal atomic layer deposition of CoSi on itself. The slab was cut from the crystal at rev-vdW-DF2's lattice (a = 4.419 Å), and is 7.5 Å thick, with its lowest 50% of atoms held and Co and Si outermost. In rev-vdW-DF2 it had the lowest surface energy, by only 1 to 3%, of 29 endings of 6 low-index faces that aren't polar, each in its smallest cell, at chemical potentials midway between those of the film's equilibria with its two neighbouring solids. In rev-vdW-DF2's tests of this slab with Cl, CO and an adatom, a finer k-mesh than the energies' moved an energy of adsorption by up to 0.008 eV (0.5%), a wider cell (where the site was the same) by 0.005 eV (0.3%), and more held layers by 0.01 eV (0.7%), where the percentages are of those energies' mean size. The clean slab has no moment in rev-vdW-DF2, but r²SCAN+rVV10 has a magnetic state that is 20 meV an atom lower, which isn't used.", "method": "Plane-wave PAW DFT in our DFT code. rev-vdW-DF2 made the structures and vibrations, from starts that learned potentials proposed, and r²SCAN+rVV10, optB88-vdW and RPBE are single points on those structures. optB88-vdW is close kin to rev-vdW-DF2, so their agreement shows little. RPBE has no dispersion, so it binds large fragments too weakly, to the slab and to each other. A star marks what is adsorbed. Energies are electronic, with no zero-point energy unless they say so. PET-MAD ran with D3 dispersion. The slab is Co48Si48, with its lowest 48 atoms held, in a cell of 1.17 nm² by 25 Å, with a dipole correction. Its k-mesh is 2×2 shifted for structures and 3×3 for energies, which are extrapolated from a Gaussian smearing of 0.2 eV. Each energy had a search for lower electronic states. rev-vdW-DF2's also tested for a magnet, and the other methods have spin only where it found one. In a bond or a structure the slab's atoms are marked (s) and the layer's (l), and z is from the slab's highest atom under the layer alone. Atoms count as bonded within 1.22 times the sum of their covalent radii plus 0.1 Å, and hollows of different stacking aren't told apart. Wavenumbers are with the slab held still, so by the reduced mass the stretch of a bond to one of its atoms is too low, by up to about half where that atom is much the lighter. The layer is held still too, so the stretch of a heavy atom's bond to one of its light atoms can be several times too low. The layer's copies are spectators, and whatever the equation names is added to them. Every structure has that same count, which stay whole on the slab but are arranged anew, and its energy is taken against the layer alone, as its own search arranged it, which needn't be the lowest way. What is added can squeeze the spectators into the rest of a small cell, which can cost more than on a wide face at this coverage. Only a metal atom that is added, bare or in a complex, may bond to spectators, and not if one of its ligands is their like. Any other bond to one counts as another species, and so as another step. Whether such a layer would form, or last at a process's temperature, isn't tested here.", "the_layer_alone_in_rev-vdW-DF2": {"copies_by_their_bonds": {"C to 1 Co (×2); C to 1 Si": 4}}, "known_errors": ["Against 9 binding energies of H, O and small molecules on Ru, Rh and Ir, derived from measurements, the mean absolute error was 0.33 eV (29% of the mean size) in rev-vdW-DF2, 0.49 (43%) in r²SCAN+rVV10, 0.33 (29%) in optB88-vdW and 0.29 (25%) in RPBE. In rev-vdW-DF2, all of them were too strong. RPBE's error is mostly that of NH₃ and two alkanes, which it binds too weakly or not at all. In rev-vdW-DF2, 7 differences between them of over 0.2 eV (0.61 on average) were 25% off, and 100% had the right sign. So rev-vdW-DF2 missed our pass mark (0.2 eV and 25%, with differences under 50% off and 85% right in sign). Trends between faces are barely tested. No measured case had a halogen, a precursor or a large ligand, or was on Mo or a compound.", "That check is of clean faces. Among spectators only two values were checked, water's binding among O on Ru and CO's barrier to burning among O on Rh (with 0.44 of a layer, against the measured 0.5), and the mean absolute error was 0.18 eV (20% of the mean size) in rev-vdW-DF2, 0.33 (37%) in r²SCAN+rVV10, 0.18 (21%) in optB88-vdW and 0.27 (30%) in RPBE. These are too few for a pass.", "A lower arrangement may exist. A fragment that is no step's reactant has seldom had such a start.", "Of 161 random states and tops on covered faces, a search twice as long from another seed found one lower by over 0.1 eV for 29 (18%), by 1.12 eV at most, and only a higher one for 25. It found one for 1 of the 2 that had none.", "In 14 random cases with no spin in the narrower cells, VASP's r²SCAN+rVV10 gave the saddles' heights over their two ends within 0.008 eV of this program's on average (1.0% of their mean size), and 0.04 eV at worst."], "search": "The learned potential PET-MAD relaxed 56 starts, and then 32 changes to the lowest. The starts brought the free molecule down onto the layer or into a hole in it, or took its poses from the clean face, so a lower form may lie behind a barrier. Some were set aside, as it broke up (12 starts). Another learned potential relaxed the lowest again. DFT relaxed 5 of the proposed structures.", "reaction": "SiH2Cl2(g) → SiH2Cl2*", "its_energy_eV": {"covered": {"rev-vdW-DF2": -1.07, "r²SCAN+rVV10": -1.37, "optB88-vdW": -1.02, "RPBE": 0.72, "range": "2.09 eV, 200% of their mean size (0.35 eV without RPBE)", "signs": "differ, but only by RPBE's"}, "clean": {"rev-vdW-DF2": -1.66, "r²SCAN+rVV10": -1.88, "optB88-vdW": -1.6, "RPBE": -0.72}}, "rise_from_the_clean_face_eV": {"rev-vdW-DF2": 0.59, "r²SCAN+rVV10": 0.5, "optB88-vdW": 0.58, "RPBE": 1.44, "range": "0.94 eV, 121% of their mean size (0.09 eV without RPBE)", "signs": "agree"}, "entrance": "PET-MAD pressed the molecule through the layer onto the slab and lifted it off in several ways, and DFT relaxed only the highest point of the lowest one or two, with the height of its centre held and springs that keep its bonds from stretching far, which can raise it. A point whose layer then moved by over 0.8 Å is passed over, so the easiest way in may be lower. It lay 5.5 Å from the slab, and at -0.24 eV against the free molecule in rev-vdW-DF2. So no clear barrier over the gas was seen, but the potential may hide one further in.", "in_rev-vdW-DF2": {"bonded": "Si to 1 Co; H to 1 Co; Cl to 1 Co", "bonded_on_the_clean_face": "Si to 1 Co; H to 1 Co; Cl to 1 Co", "bonds_to_the_slab_Å": {"Si2–Co(s)": [2.19], "H4–Co(s)": [1.53], "Cl5–Co(s)": [2.42]}, "own_bonds_Å": {"Cl1–Si2": 2.11, "Si2–H3": 1.5, "Si2–H4": 1.88, "Si2–Cl5": 2.27}, "bader_charge_e": -0.3, "bader_charges_e": {"Cl1": -0.74, "Si2": 2.01, "H3": -0.64, "H4": -0.26, "Cl5": -0.67}, "work_function_eV": {"the_layer_alone": 4.07, "with_it": 4.58}, "wavenumbers_cm-1": "54 84 108 140 181 192 289 335 477 503 678 765 783 1807 2085", "to_the_nearest_spectators_Å": ["H4–H(l) 2.32", "Cl5–H(l) 2.49", "Cl5–H(l) 2.58"], "structure_Å": "Cl1 0.00 0.00 3.34; Si2 -1.29 0.78 1.87; H3 -2.13 1.73 2.67; H4 -0.03 2.01 1.23; Cl5 -2.79 -0.92 1.92; Co(s) -0.51 1.39 -0.08; Co(s) -3.52 -1.63 -0.28; H(l) 1.32 3.74 1.99; H(l) -5.23 -0.77 2.40; H(l) -2.80 -3.44 2.48"}, "doubts": ["Some of these results are doubtful; see the notes after them."], "notes_on_the_results": {"doubts": ["In rev-vdW-DF2 1 of 5 starts of SiH2Cl2* didn't stay as they were. The lowest of those became SiHCl2* + H*, 0.28 eV above the given state, which may be short-lived.", "On PET-MAD 12 of 56 starts of SiH2Cl2* broke up, so it may split where it reaches the slab, as most of those starts put it in a ready hole in the layer. Its state is only the lowest that stayed whole.", "In rev-vdW-DF2 1 of 3 starts of SiH2Cl2* on the clean face didn't stay as they were. The lowest of those became SiHCl2* + H*, 0.18 eV above the given state, which may be short-lived.", "On PET-MAD 21 of 112 starts of SiH2Cl2* on the clean face broke up, so it may split as it lands. Its state is only the lowest that stayed whole."]}, "run_times": ["a search for a fragment's layers with the learned potential PET-MAD (176 atoms): 5,891 s on 16 vCPUs (AMD EPYC).", "anneals by molecular dynamics, and relaxations with a learned potential, and not DFT (128 atoms): 136 s on one shared H100.", "relaxations with a learned potential, and not DFT, 2 runs (128 to 133 atoms): 1 to 2 s each on one shared H100.", "rev-vdW-DF2 relaxation of a slab in our DFT code, 10 runs (128 to 133 atoms): 91 to 391 s each on 16 vCPUs (AMD EPYC, Intel Xeon).", "rev-vdW-DF2 single point on a slab in our DFT code, with a search for lower electronic states, 7 runs (128 to 133 atoms): 39 to 1,140 s each on 16 vCPUs (AMD EPYC, Intel Xeon).", "a search for a fragment's poses with the learned potential PET-MAD (101 atoms): 979 s on 16 vCPUs (AMD EPYC).", "a search for a fragment's poses among spectators with the learned potential PET-MAD (133 atoms): 1,306 s on 16 vCPUs (AMD EPYC).", "r²SCAN+rVV10 single point on a slab in our DFT code, with a search for lower electronic states, 4 runs (128 to 133 atoms): 236 to 598 s each on 16 vCPUs (AMD EPYC, Intel Xeon).", "optB88-vdW single point on a slab in our DFT code, with a search for lower electronic states, 4 runs (128 to 133 atoms): 57 to 144 s each on 16 vCPUs (AMD EPYC, Intel Xeon).", "RPBE single point on a slab in our DFT code, with a search for lower electronic states, 4 runs (128 to 133 atoms): 46 to 76 s each on 16 vCPUs (AMD EPYC).", "rev-vdW-DF2 force constants of an adsorbate by finite differences in our DFT code (133 atoms): 2,079 s on 16 vCPUs (Intel Xeon).", "rev-vdW-DF2 relaxation with a molecule's height held in our DFT code, with the learned potential PET-MAD choosing the steps, 2 runs (133 atoms): 89 to 94 s each on 16 vCPUs (AMD EPYC)."]}